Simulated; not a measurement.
{"formula": "YCu2Au4", "space_group": "I4/mmm", "property": "Mössbauer parameters", "of": {"nucleus": "197Au"}, "method": {"name": "r²SCAN", "program": "dft", "known_error": "Those of linear gold(I) were 11 to 38% too small, and those of square-planar gold(III) up to 1.9 mm/s off, most of all where the measured one is near zero."}, "notes": ["Spin–orbit coupling is left out, which can move the gradients at and beside Au. In our tests it moved some heavy elements' by next to nothing, and Bi's in Bi₂Se₃ by over half.", "The line was fitted to shifts from −1.47 to +2.45 mm/s, so one outside that range may be further off."], "structure": {"cell": {"a": 6.889, "c": 5.184}, "sites": [["Y", "2a", 0, 0, 0], ["Cu", "4d", 0, 0.5, 0.25], ["Au", "8h", 0.2994, 0.2994, 0]], "relaxed_in": "r²SCAN", "starting_structure": "a calculated one from the Alexandria database"}, "values": {"sites": {"Au": {"isomer_shift_mm_per_s": null, "quadrupole_splitting_mm_per_s": 1.78, "Vzz_1e21_V_per_m2": 16.7, "asymmetry": 0.17, "Vzz_axis": "at right angles to c (towards a neighbouring Y)"}}}, "ground_state": {"method": "r²SCAN", "program": "dft", "energy_above_hull_meV_per_atom": 52, "magnetic_order": "none"}, "notes_on_the_results": {"notes": ["The parameters are for atoms at rest. Velocities are for the γ ray of 77.3 keV. The splitting has the sign of eQVzz, for the ground level's tabulated quadrupole moment Q of +547 mb (Stone, IAEA, INDC(NDS)-0833, 2021).", "At Au the isomer shift comes out as +3.30 mm/s.", "By Löwdin's projections in the DFT code, Au's d orbitals hold 9.71 electrons, and dxy + dx²−y² − (dxz + dyz)/2 − dz² is +0.03, with z along the axis of Vzz. These counts move charge from anions to cations, so they compare only between sites with like neighbours, and to about 0.03 electron. A positive imbalance makes Vzz more positive, but uneven p orbitals, which aren't counted, often outweigh it.", "The isomer shift is against a source in Pt, from the density at the nucleus by a straight line that is fitted to the measured shifts of 12 sites. It misses those by nearly a fifth of their range, so the shift isn't given as a value.", "The remaining notes are on the crystal's structure and ground state.", "The crystal's relaxation began in space group C2/m with 7 atoms in the primitive cell, and ended within 0.03 Å of the higher symmetry of space group I4/mmm."]}, "run_times": {"this_property": ["r²SCAN single point with electric field gradients (7 atoms, 3,072 k-points): 2.1 min on 4 vCPUs (Intel Xeon).", "r²SCAN single point with electric field gradients on a coarser k-mesh as a check (7 atoms, 1,536 k-points): 98 s on 4 vCPUs (Intel Xeon).", "r²SCAN single point (7 atoms, 720 k-points): 29 s on 4 vCPUs (AMD EPYC).", "Together these used 17 vCPU-minutes."]}}